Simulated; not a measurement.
{"formula": "Ti2Ir", "space_group": "Cmcm", "property": "electric field gradients and quadrupole couplings", "method": {"name": "r²SCAN", "program": "dft", "known_error": "These runs use's own PAW data, which differ from the ground state's."}, "notes": ["The gradients are for atoms at rest. Vzz is the tensor's principal value of largest size. A coupling is the size of eQVzz/h, for the isotope's tabulated quadrupole moment Q (Stone, IAEA, INDC(NDS)-0833, 2021). A site's number counts its element's sites in the structure's order.", "Spin–orbit coupling is left out, which can move the gradients at and beside Ir. In our tests it moved some heavy elements' by next to nothing, and Bi's in Bi₂Se₃ by over half."], "caution": "Some of these results are doubtful; see the notes after them.", "structure": {"cell": {"a": 3.066, "b": 13.478, "c": 4.418}, "sites": [["Ti", "4c", 0, 0.083, 0.25], ["Ti", "4c", 0, 0.7556, 0.25], ["Ir", "4c", 0, 0.4183, 0.25]], "relaxed_in": "r²SCAN", "starting_structure": "a calculated one from the Open Quantum Materials Database"}, "values": {"sites": {"Ti1": {"Vzz_1e21_V_per_m2": 0.28, "asymmetry": 0.32, "isotope": "49Ti", "quadrupole_coupling_size_MHz": 1.65, "highest_NQR_line_MHz": 0.349}, "Ti2": {"Vzz_1e21_V_per_m2": 3.03, "asymmetry": 0.56, "isotope": "49Ti", "quadrupole_coupling_size_MHz": 18.1, "highest_NQR_line_MHz": 3.75}, "Ir": {"Vzz_1e21_V_per_m2": 12.5, "asymmetry": 0.09, "Vzz_axis": "along a", "isotope": "191Ir", "quadrupole_coupling_size_MHz": 247, "highest_NQR_line_MHz": 124}}}, "ground_state": {"method": "r²SCAN", "program": "dft", "energy_above_hull_meV_per_atom": 20, "magnetic_order": "none"}, "notes_on_the_results": {"notes": ["By Löwdin's projections in the DFT code, Ir's d orbitals hold 7.98 electrons, and dxy + dx²−y² − (dxz + dyz)/2 − dz² is +0.02, with z along the axis of Vzz. These counts move charge from anions to cations, so they compare only between sites with like neighbours, and to about 0.03 electron. A positive imbalance makes Vzz more positive, but uneven p orbitals, which aren't counted, often outweigh it.", "The gradient at Ir is less sure than the known error says.", "At Ti1 and Ti2, a coarser mesh of k-points may change the gradient by up to a quarter, or by 0.04 × 10²¹ V/m² where it is small.", "The remaining notes are on the crystal's structure and ground state.", "The crystal lies 20 meV per atom above another structure of this formula, one built by analogy with a form of Ti₂Rh, in space group I4/mmm."]}, "run_times": {"this_property": ["r²SCAN single point with electric field gradients (6 atoms, 4,500 k-points): 86 s on 4 vCPUs (Intel Xeon).", "r²SCAN single point with electric field gradients on a coarser k-mesh as a check (6 atoms, 2,000 k-points): 21 s on 4 vCPUs (Intel Xeon).", "r²SCAN single point (6 atoms, 972 k-points): 17 s on 4 vCPUs (AMD EPYC).", "Together these used 8.3 vCPU-minutes."]}}